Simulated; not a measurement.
{"formula": "BaUZrS6", "space_group": "P-31c", "property": "Bader charges", "method": {"name": "r²SCAN+rVV10, with Bader's analysis of the density", "program": "our DFT code", "known_error": "In our tests on over 100 crystals, our DFT code's and VASP's mean charges of an element differed by 0.01 e in the median, and by about 0.3 e at most, in perchlorates, where our DFT code's match a calculation with all the electrons."}, "notes": ["A Bader charge is not an oxidation state: in a salt it's usually smaller, and in an alloy it also counts how the atoms share the space.", "Our own script averages the atoms' charges, and gives any maximum of the density on a bond between two like atoms of a non-metal or metalloid to those atoms.", "The values leave out spin–orbit coupling.", "The remaining notes are on the crystal's structure and ground state.", "The gap in r²SCAN+rVV10 is typically 20 to 30% too narrow, by our tests.", "With spin–orbit coupling a gap in r²SCAN+rVV10 is usually too narrow, so it needn't be nearer the real one than the gap without."], "values": {"mean_charges_e": {"Ba": 1.58, "U": 2.2, "Zr": 2.19, "S": -1.0}, "mean_basin_volumes_Å3": {"Ba": 28.2, "U": 17.4, "Zr": 12.5, "S": 32.3}}, "structure": {"cell": {"a": 6.672, "c": 13.101}, "sites": [["Ba", "2b", 0, 0, 0], ["U", "2c", "1/3", "2/3", 0.25], ["Zr", "2d", "2/3", "1/3", 0.25], ["S", "12i", 0.0009, 0.3883, 0.1361]], "relaxed_in": "r²SCAN+rVV10", "starting_structure": "a calculated one from the Alexandria database"}, "ground_state": {"method": "r²SCAN+rVV10", "program": "our DFT code", "energy_above_hull_meV_per_atom": 104, "magnetic_order": "none"}, "run_times": {"this_property": ["Our DFT code, r²SCAN+rVV10 single point with Bader charges (18 atoms, 108 k-points): 18 s on 16 vCPUs (Intel Xeon)."]}}